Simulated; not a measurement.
{"formula": "CoRuP", "space_group": "F-43m", "property": "band gap", "method": {"name": "HSE06, without phonons or spin–orbit coupling", "program": "dft", "known_error": "In our tests HSE06 closed several narrow gaps, of up to 0.3 eV, and an optical one of 0.75 eV. A zero can also be false where the real crystal has a lower symmetry."}, "notes": ["The run keeps the crystal's symmetry, so it could miss a gap that needs orbitals or charges to order.", "The remaining notes are on the crystal's structure and ground state.", "r²SCAN puts the magnetic metals Cr, Fe and Co too low in energy beside many of their compounds, so one that has been made can seem unstable, most of all where that element is among its competing phases."], "caution": "The crystal's structure or ground state is in some doubt; see the notes after the results.", "values": {"band_gap_eV": 0.0, "sizes_of_the_largest_moments_within_atomic_spheres_μB": {"Co": 1.36}}, "structure": {"cell": {"a": 5.336}, "sites": [["Co", "4a", 0, 0, 0], ["Ru", "4b", 0.5, 0.5, 0.5], ["P", "4c", 0.25, 0.25, 0.25]], "relaxed_in": "r²SCAN", "starting_structure": "a calculated one from the Alexandria database"}, "ground_state": {"method": "r²SCAN", "program": "dft", "energy_above_hull_meV_per_atom": 90, "band_gap_eV": 0.0, "magnetic_order": "antiferromagnetic", "kind_of_order_is_decided_in_this_method": false}, "notes_on_the_results": {"notes": ["The remaining notes are on the crystal's structure and ground state.", "The crystal lies 90 meV per atom above another structure of this formula, one built by analogy with a form of FeCoP, in space group Pnma.", "The magnetic order is undecided, since the lowest states are too close to rank with confidence. DFT often gives a metal weak moments that the real one lacks, so this one's may not be real.", "In its magnetic order, a distortion strains the crystal by up to 0.6%, which is averaged out in the structure that is given."]}, "run_times": {"this_property": ["HSE06 single point with band energies (6 atoms, 196 k-points, bands at 10 k-points, spin-polarised): 48 s on 16 vCPUs (Intel Xeon).", "HSE06 single point (6 atoms, 196 k-points, spin-polarised): 39 s on 16 vCPUs (Intel Xeon).", "Together these used 23 vCPU-minutes."]}}